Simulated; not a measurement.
{"material": "amorphous SiO₂/largely crystalline HfO₂ with an oxide layer of 75% La and 25% Ga", "family": "dipole layers between amorphous silica and largely crystalline hafnia", "design": {"dopant": "La", "codopant": "Ga", "share": 25}, "added_cations_1e14_per_cm2": {"Ga": 1.81, "La": 5.44}, "method": "Learned potentials made this structure. NEP89 quenched the two films, and PET-MAD relaxed them, and then, with every mass set to 25 u, melted the middle of the stack at 5000 K, held it at 3200 K for 4.5 ps, cooled it to 1400 K in 9 ps and then to 100 K, and relaxed it. r²SCAN at 500 eV (PAW, Γ point, dipole correction) then relaxed it for up to 12 steps, towards 0.12 eV/Å. Atoms tagged 0 stayed where the potentials put them, and those tagged 2 moved as one body. The undoped stacks' and crystalline oxides' values were calculated beforehand in the DFT code, with the same PAW files. A threshold shift is the vacuum step of a blank, which is the same stack with a layer of HfO₂, less this stack's.", "check_against_measurements": "This method missed its check: for six elements, differences between mean shifts were 0.32 V off, where 0.25 was allowed and predicting no change gives 0.44. That supports a large change's direction, and not its size. The other quantities are unchecked. No measured shift was compared for Ga.", "limits": "There is no silicon channel, gate metal or fixed charge, and the layer was put at the interface by hand. The potentials have no explicit long-range electrostatics. PET-MAD's energies favour large dipoles more than r²SCAN's do, so it probably exaggerates differences between layers. The slab's free faces can set its gap. The melt's height is fixed by an assumed volume for each oxide, which the added thickness mostly repeats.", "note": "This is one small glass. Its step scatters from glass to glass by 0.6 to 1.2 V, depending on the layer, so only the mean of many is a prediction. A state's shares are as the DFT code divides it among the atoms, and another division would give other shares.", "zero_of_the_shifts": "The blank only adds HfO₂ to HfO₂, which should shift nothing, yet its vacuum step lies 0.26 ± 0.05 V from that of the stack with no layer, for an unknown cause. So the zero of these shifts is unsure by about that much, and those from the blank were mostly more negative than the measured ones.", "threshold_shift_of_all_cells_V": {"mean": -0.557, "standard_error": 0.062, "cells": 128, "mean_from_the_stack_with_no_layer": -0.292}, "r2SCAN": {"vacuum_step_hafnia_less_silica_eV": -1.087, "slab_gap_eV": 4.378, "highest_filled_state_shares": {"Si": 0.01, "O": 0.95, "Hf": 0.01, "La": 0.02, "Ga": 0.0}, "lowest_empty_state_shares": {"Si": 0.0, "O": 0.39, "Hf": 0.6, "La": 0.0, "Ga": 0.0}, "threshold_shift_V": -1.055, "largest_force_left_eV_per_angstrom": 0.111, "dopants": {"Ga": {"effective_coordination_number": 3.97, "oxygen_bond_angstrom": 1.841, "share_of_its_oxygens_on_Si": 0.43, "share_of_its_oxygens_on_Hf": 0.29}, "La": {"effective_coordination_number": 5.48, "oxygen_bond_angstrom": 2.436, "share_of_its_oxygens_on_Si": 0.57, "share_of_its_oxygens_on_Hf": 0.57}}, "Si_O_Si_bridges": 39, "oxygens_on_one_Si": 18, "O_O_bonds": 0}, "structure_from_the_learned_potentials": {"cell_angstrom": [10.5, 10.5, 30.0], "elements": "Si Si O O O Si O Si Si O O Si O O Si O O O O O O Si O O Si Si Si Si O O O Si O O O O Si O Si O O O O O Si O O O Si O O Si O Si O O Si O O O Si O Si O O O O O Si O Si O Hf O Hf O O O O O O O O O Hf Hf Hf Hf O O O O O O O Hf Hf Hf O O O O O Hf Hf O O O O Hf O Hf O O O Hf O Hf Hf O Hf O O Hf O O O O Hf Hf Hf O Hf O O O O O Hf O Hf O O O O La O O O La La O O O O O O La La O Ga La O Ga", "tags": "11010011101110000100101101000010011000100000001101111100010111110011101111111111112121212122211211222122222122221212212212121221212111212111122211111111111111111111", "positions_angstrom": [[7.454, 2.784, 15.933], [5.708, 7.516, 9.787], [6.332, 1.3, 5.497], [4.177, 6.621, 14.285], [5.314, 8.679, 8.705], [4.929, 1.329, 6.351], [3.323, 4.775, 12.546], [8.195, 3.474, 10.851], [2.693, 9.638, 15.851], [9.841, 3.925, 7.224], [5.865, 4.992, 13.051], [7.407, 4.89, 13.477], [0.995, 3.793, 11.871], [1.359, 10.039, 5.744], [8.41, 9.022, 7.691], [3.289, 8.158, 5.924], [5.456, 6.79, 6.72], [7.958, 6.192, 14.252], [3.045, 9.826, 7.937], [9.927, 9.384, 7.262], [4.482, 6.609, 10.333], [8.284, 3.799, 7.686], [1.669, 1.423, 10.943], [9.5, 2.456, 11.154], [10.483, 0.13, 6.389], [0.819, 4.671, 16.43], [7.74, 1.018, 6.272], [6.879, 6.454, 7.415], [4.402, 2.863, 6.431], [0.426, 1.409, 7.259], [1.818, 8.927, 14.7], [3.821, 6.833, 6.703], [3.861, 0.31, 5.661], [4.367, 1.963, 11.171], [8.997, 2.298, 16.304], [8.003, 7.577, 7.086], [0.567, 2.962, 7.65], [3.082, 6.84, 8.182], [0.625, 2.633, 10.791], [7.867, 2.301, 7.258], [8.279, 9.181, 9.283], [9.19, 0.723, 5.518], [6.716, 6.516, 9.034], [3.444, 5.372, 6.077], [4.472, 10.071, 8.71], [1.948, 3.514, 7.076], [4.241, 4.103, 14.994], [3.813, 10.252, 10.198], [2.856, 9.693, 6.307], [1.027, 10.196, 19.464], [6.851, 2.709, 11.23], [3.413, 5.8, 9.375], [6.407, 8.314, 11.004], [5.894, 1.429, 11.389], [8.104, 3.951, 9.278], [0.556, 2.949, 9.269], [3.469, 4.04, 7.026], [1.648, 6.068, 16.279], [7.447, 10.14, 7.053], [8.307, 4.577, 12.09], [4.374, 5.109, 13.733], [8.638, 8.562, 15.781], [1.896, 5.201, 11.918], [1.15, 6.354, 12.707], [3.98, 4.497, 8.532], [5.157, 0.792, 7.885], [2.16, 5.474, 10.316], [6.479, 0.346, 10.279], [3.166, 0.829, 11.269], [7.414, 4.981, 6.99], [7.452, 9.561, 10.6], [8.42, 9.794, 11.828], [7.884, 6.613, 20.366], [9.646, 5.332, 20.441], [7.66, 1.174, 20.346], [4.652, 2.135, 18.407], [9.312, 0.076, 20.475], [2.252, 5.309, 20.328], [10.155, 10.339, 17.209], [4.676, 5.02, 18.989], [3.795, 10.158, 19.322], [9.422, 2.642, 20.88], [2.441, 9.531, 24.494], [5.965, 7.373, 20.706], [2.439, 2.847, 22.969], [0.708, 1.599, 16.82], [5.939, 8.096, 22.974], [9.565, 9.207, 19.012], [4.189, 6.693, 22.488], [5.912, 2.708, 20.755], [9.441, 9.528, 24.499], [7.689, 9.215, 22.682], [2.439, 1.471, 24.441], [9.517, 7.906, 20.875], [0.221, 2.366, 18.708], [4.191, 0.182, 24.066], [8.405, 0.01, 16.268], [9.292, 3.851, 19.106], [2.44, 6.722, 24.444], [0.69, 9.215, 22.678], [0.692, 6.694, 22.487], [7.788, 2.468, 18.828], [0.689, 3.965, 22.676], [5.94, 2.848, 22.969], [7.691, 0.181, 24.067], [2.437, 4.28, 24.495], [7.688, 6.695, 22.488], [0.596, 7.727, 18.755], [4.188, 1.444, 22.485], [7.69, 5.431, 24.067], [0.692, 1.443, 22.483], [9.44, 2.847, 22.968], [6.514, 3.773, 16.8], [5.941, 4.276, 24.498], [8.04, 7.827, 18.836], [4.189, 5.431, 24.069], [7.691, 1.443, 22.484], [2.4, 8.833, 18.895], [0.69, 5.431, 24.066], [9.44, 6.718, 24.441], [0.596, 1.376, 20.399], [4.19, 3.965, 22.68], [10.201, 4.801, 17.617], [9.44, 8.097, 22.973], [2.346, 0.446, 16.83], [4.193, 9.218, 22.677], [9.44, 1.467, 24.437], [0.893, 1.581, 14.886], [2.441, 8.098, 22.971], [4.307, 1.311, 20.265], [0.691, 0.182, 24.065], [4.121, 10.157, 15.257], [3.987, 6.275, 20.399], [2.425, 7.884, 20.824], [5.939, 9.525, 24.503], [3.962, 7.442, 18.832], [9.44, 4.278, 24.496], [2.463, 2.132, 20.756], [6.031, 3.615, 18.796], [5.987, 0.681, 12.812], [0.733, 6.542, 20.407], [5.941, 1.465, 24.436], [7.69, 3.965, 22.679], [5.937, 6.716, 24.444], [2.912, 8.482, 16.961], [4.002, 6.161, 16.717], [6.502, 8.79, 14.014], [7.482, 4.989, 19.27], [0.038, 4.611, 14.988], [0.256, 7.146, 14.663], [4.225, 1.969, 16.019], [3.06, 0.113, 12.659], [6.031, 0.089, 20.435], [7.619, 3.526, 14.429], [7.802, 10.308, 18.263], [8.714, 0.55, 14.319], [5.952, 7.416, 16.615], [9.931, 2.639, 13.813], [5.895, 8.895, 18.633], [1.803, 3.39, 16.724], [7.478, 10.186, 13.345], [4.273, 8.858, 13.293], [6.653, 1.351, 15.926], [7.149, 7.583, 15.26]]}, "structure_after_r2SCAN": {"cell_angstrom": [10.5, 10.5, 30.0], "elements": "Si Si O O O Si O Si Si O O Si O O Si O O O O O O Si O O Si Si Si Si O O O Si O O O O Si O Si O O O O O Si O O O Si O O Si O Si O O Si O O O Si O Si O O O O O Si O Si O Hf O Hf O O O O O O O O O Hf Hf Hf Hf O O O O O O O Hf Hf Hf O O O O O Hf Hf O O O O Hf O Hf O O O Hf O Hf Hf O Hf O O Hf O O O O Hf Hf Hf O Hf O O O O O Hf O Hf O O O O La O O O La La O O O O O O La La O Ga La O Ga", "tags": "11010011101110000100101101000010011000100000001101111100010111110011101111111111112121212122211211222122222122221212212212121221212111212111122211111111111111111111", "positions_angstrom": [[7.772, 2.648, 15.997], [5.723, 7.527, 9.791], [6.332, 1.3, 5.497], [4.392, 6.532, 14.329], [5.314, 8.679, 8.705], [4.929, 1.329, 6.351], [3.433, 4.661, 12.655], [8.249, 3.434, 10.856], [3.042, 9.558, 16.006], [9.841, 3.925, 7.224], [6.019, 4.816, 13.126], [7.572, 4.761, 13.531], [1.08, 3.748, 11.881], [1.359, 10.039, 5.744], [8.41, 9.022, 7.691], [3.289, 8.158, 5.924], [5.456, 6.79, 6.72], [8.123, 6.061, 14.302], [3.045, 9.826, 7.937], [9.927, 9.384, 7.262], [4.505, 6.613, 10.331], [8.284, 3.799, 7.686], [1.72, 1.398, 10.996], [9.555, 2.415, 11.157], [10.483, 0.13, 6.389], [1.204, 4.546, 16.544], [7.74, 1.018, 6.272], [6.879, 6.454, 7.415], [4.402, 2.863, 6.431], [0.426, 1.409, 7.259], [2.124, 8.821, 14.91], [3.821, 6.833, 6.703], [3.861, 0.31, 5.661], [4.406, 1.89, 11.332], [9.321, 2.183, 16.369], [8.003, 7.577, 7.086], [0.567, 2.962, 7.65], [3.082, 6.84, 8.182], [0.671, 2.6, 10.789], [7.867, 2.301, 7.258], [8.279, 9.181, 9.283], [9.19, 0.723, 5.518], [6.716, 6.516, 9.034], [3.444, 5.372, 6.077], [4.472, 10.071, 8.71], [1.948, 3.514, 7.076], [4.465, 4.035, 15.106], [3.824, 10.273, 10.172], [2.856, 9.693, 6.307], [1.449, 10.017, 19.56], [6.889, 2.688, 11.215], [3.437, 5.804, 9.381], [6.426, 8.305, 11.022], [5.956, 1.407, 11.474], [8.104, 3.951, 9.278], [0.556, 2.949, 9.269], [3.469, 4.04, 7.026], [2.016, 5.953, 16.419], [7.447, 10.14, 7.053], [8.411, 4.508, 12.108], [4.538, 5.002, 13.806], [8.967, 8.426, 15.803], [2.028, 5.12, 11.983], [1.315, 6.294, 12.77], [3.98, 4.497, 8.532], [5.157, 0.792, 7.885], [2.249, 5.424, 10.38], [6.474, 0.322, 10.334], [3.206, 0.754, 11.323], [7.414, 4.981, 6.99], [7.476, 9.555, 10.622], [8.479, 9.799, 11.813], [8.347, 6.418, 20.504], [10.109, 5.136, 20.586], [8.102, 0.992, 20.478], [5.067, 1.97, 18.561], [9.744, -0.118, 20.564], [2.698, 5.128, 20.438], [10.507, 10.201, 17.265], [5.147, 4.844, 19.129], [4.227, 9.972, 19.478], [9.874, 2.431, 21.02], [2.91, 9.277, 24.638], [6.422, 7.171, 20.846], [2.908, 2.593, 23.113], [1.021, 1.492, 16.899], [6.407, 7.842, 23.118], [9.996, 9.04, 19.088], [4.658, 6.439, 22.632], [6.38, 2.504, 20.893], [9.909, 9.273, 24.643], [8.158, 8.961, 22.826], [2.907, 1.217, 24.585], [9.976, 7.706, 21.019], [0.662, 2.181, 18.843], [4.66, -0.072, 24.21], [8.744, -0.13, 16.336], [9.737, 3.662, 19.261], [2.908, 6.467, 24.588], [1.158, 8.96, 22.822], [1.161, 6.44, 22.631], [8.235, 2.279, 18.944], [1.158, 3.71, 22.82], [6.408, 2.594, 23.113], [8.159, -0.074, 24.211], [2.906, 4.026, 24.639], [8.157, 6.441, 22.632], [1.033, 7.555, 18.881], [4.657, 1.19, 22.629], [8.159, 5.177, 24.211], [1.161, 1.189, 22.627], [9.908, 2.593, 23.112], [6.853, 3.621, 16.912], [6.41, 4.022, 24.642], [8.504, 7.628, 18.97], [4.658, 5.177, 24.214], [8.16, 1.189, 22.628], [2.837, 8.65, 19.048], [1.159, 5.176, 24.21], [9.909, 6.464, 24.586], [1.049, 1.181, 20.522], [4.659, 3.711, 22.825], [10.616, 4.621, 17.764], [9.908, 7.843, 23.117], [2.669, 0.368, 16.958], [4.662, 8.963, 22.821], [9.908, 1.213, 24.581], [1.187, 1.492, 14.967], [2.91, 7.843, 23.116], [4.757, 1.121, 20.4], [1.159, -0.072, 24.209], [4.4, 10.136, 15.317], [4.436, 6.074, 20.524], [2.876, 7.688, 20.968], [6.408, 9.271, 24.647], [4.378, 7.242, 18.953], [9.909, 4.024, 24.64], [2.916, 1.921, 20.915], [6.478, 3.427, 18.928], [6.158, 0.695, 12.909], [1.179, 6.36, 20.54], [6.41, 1.211, 24.58], [8.159, 3.711, 22.823], [6.406, 6.462, 24.588], [3.379, 8.417, 17.102], [4.385, 6.048, 16.806], [6.758, 8.751, 14.072], [7.93, 4.79, 19.433], [0.388, 4.495, 15.123], [0.577, 7.048, 14.793], [4.531, 1.911, 16.172], [3.122, -0.097, 12.636], [6.482, -0.1, 20.572], [7.883, 3.402, 14.488], [8.196, 10.11, 18.34], [8.98, 0.45, 14.371], [6.291, 7.351, 16.676], [10.23, 2.555, 13.886], [6.331, 8.69, 18.793], [2.181, 3.255, 16.81], [7.668, 10.197, 13.4], [4.49, 8.79, 13.382], [6.981, 1.214, 16.021], [7.433, 7.514, 15.273]]}, "run_times": ["melt and quench of 2 cells with the learned potential PET-MAD, 64 runs (164 atoms): 2,234 to 7,259 s each on 4 vCPUs (AMD EPYC, Intel Xeon).", "r²SCAN relaxation, 128 runs (164 atoms): 120 to 1,363 s each on 16 vCPUs (AMD EPYC, Intel Xeon).", "HSE06 single point, 4 runs (164 atoms): 431 to 812 s each on 16 vCPUs (AMD EPYC, Intel Xeon)."]}